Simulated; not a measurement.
{"material": "amorphous Ta₇₄Si₂₆ oxide", "family": "optical oxide films and glasses", "design": {"base": "Ta", "second": "Si", "second_percent": 26, "third": null, "third_percent": 0, "fourth": null, "fourth_percent": 0}, "nominal_atomic_percent": {"O": 70.33, "Si": 7.72, "Ta": 21.96}, "method": "One cell of this glass, which learned potentials quenched from the melt and DFT then relaxed. One cell's values scatter about the glass's. Springs kept the hot anions from pairing. So fast a quench leaves more disorder than a real glass has, and the composition may really crystallise or unmix. VASP then calculated the cells in r²SCAN+rVV10 at one k-point, without spin. A cell counts as relaxed if no force is over 0.15 eV/Å. A learned potential proposes how the ions follow a strain or a field, and directions in which it slides are pinned. That can leave one cell's modulus a fifth too high. The moduli are Voigt's averages, an upper bound. Neighbours are counted within 1.32 times the cation's usual distance to its three nearest anions, and their means are over the cations. The mean bond length averages each kind of bond's median. The formation energy is from the elements' crystals and molecules, whose runs had their own cutoff and k-meshes, with no correction. The electrons' responses are plain r²SCAN's. The spectrum is of independent electrons on a finer mesh, with the empty bands raised by HSE06's shift. Tauc's line is fitted where α is 30,000 to 200,000 per cm, and no gap is given where it ends well below the cells' lowest transitions. The index is at 633 nm, from ε∞ in a finite field, with that spectrum's dispersion.", "check_against_measurements": {"summary": "Against measurements on dense films and bulk glasses of oxides and oxynitrides, this method's mean error, and its root-mean-square error in a change, were: density 1% low and 5% (45 cases); Young's modulus 18% low and 21% (29 cases); index 1% high and 3% (34 cases); dielectric constant κ 3% low and 37% (76 cases); Tauc gap 13% low and 23% (31 cases, and 1 with no value). Over amorphous materials of all sorts, they were 1% high and 2% for 50 bond lengths, and 1% high and 13% for 53 coordination numbers. No formation energy or thermal conductivity was compared.", "properties": {"density": {"bar": "met", "least_change_taken_as_resolved": "12%"}, "Young's modulus": {"bar": "missed, with an error in a change of 21% (23% among films), against a bar of 11% and 64% for predicting no change", "least_change_taken_as_resolved": "26%"}, "refractive index": {"bar": "missed, with an error in a change of 4.1% among films, against a bar of 3.5% and 19% for predicting no change", "least_change_taken_as_resolved": "7%"}, "dielectric constant κ": {"bar": "missed, with an error in a change of 37% (45% among films), against a bar of 15% and 90% for predicting no change", "least_change_taken_as_resolved": "57%"}, "Tauc gap": {"bar": "missed, with an error in a change of 23%, against a bar of 9% and 39% for predicting no change", "least_change_taken_as_resolved": "26%"}, "mean bond length": {"bar": "missed, with an error in a change of 2.7% among films, against a bar of 2% and 22% for predicting no change", "least_change_taken_as_resolved": "4%"}, "mean coordination number": {"bar": "missed, with an error in a change of 13% (15% among films), against a bar of 10% and 69% for predicting no change", "least_change_taken_as_resolved": "17%"}}}, "atoms_in_the_cell": {"O": 71, "Si": 8, "Ta": 22}, "density_g_per_cm3": 5.876, "youngs_modulus_gpa": 65.253, "mean_coordination": 5.067, "mean_bond_length_angstrom": 1.874, "formation_energy_ev_per_atom": -2.99, "bulk_modulus_gpa": 48.746, "shear_modulus_gpa": 25.551, "failures": [], "structure_from_the_learned_potential": {"cubic_cell_side_angstrom": 11.544, "positions_angstrom": {"O": [[2.528, 8.311, 4.116], [3.043, 8.509, 8.633], [6.703, 10.888, 11.292], [8.797, 5.546, 2.389], [7.335, 10.113, 7.476], [8.959, 8.502, 6.293], [10.778, 6.036, 0.989], [5.205, 8.287, 7.028], [11.522, 11.136, 11.321], [5.798, 9.754, 4.771], [5.942, 1.785, 11.363], [9.959, 0.165, 1.861], [1.038, 2.196, 10.335], [11.247, 3.665, 8.517], [8.148, 6.515, 11.185], [2.611, 10.079, 6.47], [5.621, 3.361, 1.839], [11.502, 7.607, 10.155], [3.383, 3.905, 5.424], [2.139, 6.785, 1.486], [1.872, 5.809, 4.334], [4.555, 10.746, 8.094], [2.916, 11.214, 10.25], [6.663, 3.05, 6.507], [0.532, 10.54, 3.5], [9.877, 10.787, 5.29], [10.757, 3.394, 0.405], [2.972, 2.175, 3.356], [7.222, 9.405, 1.935], [10.061, 9.158, 2.89], [3.105, 10.964, 3.739], [0.366, 8.805, 0.733], [0.3, 8.818, 5.465], [9.383, 9.373, 11.444], [0.72, 0.392, 5.696], [6.739, 4.79, 3.811], [9.083, 3.086, 2.173], [7.33, 7.418, 3.97], [7.41, 8.711, 9.622], [9.201, 7.006, 8.637], [7.793, 1.612, 4.47], [10.47, 1.468, 4.023], [9.923, 9.843, 8.833], [4.818, 6.728, 9.742], [7.217, 5.403, 9.251], [9.886, 6.957, 4.475], [5.23, 5.458, 7.463], [4.196, 5.24, 3.083], [0.005, 5.141, 6.337], [5.251, 4.396, 10.939], [1.675, 11.301, 1.475], [1.199, 5.282, 10.728], [10.169, 1.736, 6.545], [2.897, 1.701, 0.662], [4.618, 7.841, 2.779], [2.663, 6.102, 7.17], [0.914, 9.943, 9.145], [5.986, 7.983, 0.098], [9.799, 4.899, 10.316], [8.85, 4.152, 7.714], [7.394, 0.845, 1.848], [6.061, 0.507, 6.169], [4.913, 0.082, 1.64], [7.592, 5.919, 6.105], [6.072, 5.849, 1.406], [3.173, 1.373, 5.848], [1.139, 2.94, 6.427], [5.261, 2.267, 4.457], [1.916, 0.68, 7.985], [7.632, 3.864, 0.14], [9.422, 4.226, 5.081]], "Si": [[1.72, 1.404, 6.571], [10.642, 0.656, 5.402], [3.706, 2.472, 4.787], [6.249, 0.514, 0.783], [6.071, 3.32, 0.275], [6.506, 1.853, 5.406], [8.712, 5.941, 9.723], [5.698, 4.8, 2.605]], "Ta": [[9.263, 4.561, 0.876], [3.227, 0.64, 2.282], [8.61, 8.793, 8.124], [10.132, 8.833, 4.823], [8.898, 1.452, 2.899], [6.135, 6.163, 11.044], [5.707, 10.26, 6.696], [1.708, 0.651, 11.199], [8.476, 5.677, 4.286], [11.19, 10.318, 1.886], [7.459, 9.194, 11.49], [4.174, 7.088, 8.017], [1.856, 9.898, 4.782], [0.62, 6.85, 0.233], [6.217, 8.653, 3.317], [1.843, 4.919, 5.987], [6.946, 4.74, 7.303], [11.101, 9.477, 10.345], [3.045, 6.743, 3.1], [0.082, 3.825, 10.307], [2.666, 10.407, 8.42], [10.352, 3.647, 6.744]]}}, "structure_relaxed_by_dft": {"cubic_cell_side_angstrom": 11.471, "positions_angstrom": {"O": [[2.698, 8.155, 4.303], [2.981, 8.451, 8.638], [6.603, 10.819, 11.207], [8.777, 5.585, 2.385], [7.132, 9.842, 7.235], [9.122, 8.585, 6.165], [10.749, 6.006, 0.957], [5.04, 8.193, 6.94], [11.358, 11.019, 11.225], [5.589, 9.75, 4.682], [5.878, 1.776, 11.303], [9.937, 0.194, 1.894], [0.907, 2.11, 10.238], [11.229, 3.666, 8.427], [8.158, 6.473, 11.109], [2.977, 10.083, 6.415], [5.633, 3.329, 1.883], [11.396, 7.51, 10.023], [3.424, 3.915, 5.444], [2.151, 6.742, 1.475], [1.834, 5.724, 4.27], [4.603, 10.672, 8.281], [2.832, 11.077, 10.286], [6.655, 3.028, 6.456], [0.459, 9.876, 3.461], [9.861, 10.79, 5.059], [10.674, 3.394, 0.438], [2.931, 2.238, 3.358], [7.127, 9.416, 1.913], [9.776, 9.066, 2.76], [2.933, 10.906, 3.693], [0.42, 8.735, 0.632], [0.421, 8.851, 5.719], [9.357, 9.348, 11.458], [0.783, 0.352, 5.561], [6.757, 4.797, 3.858], [8.897, 3.11, 2.137], [7.315, 7.445, 4.004], [7.397, 8.683, 9.548], [9.136, 6.947, 8.506], [7.787, 1.514, 4.502], [10.48, 1.615, 3.952], [9.766, 9.786, 8.739], [4.781, 6.667, 9.71], [7.148, 5.38, 9.188], [9.971, 6.974, 4.411], [5.19, 5.43, 7.393], [4.203, 5.167, 3.127], [11.452, 5.117, 6.28], [5.121, 4.374, 10.931], [1.454, 11.351, 1.575], [1.254, 5.205, 10.632], [10.146, 1.698, 6.492], [2.789, 1.709, 0.658], [4.611, 7.77, 2.709], [2.584, 6.041, 7.173], [0.874, 9.907, 9.024], [5.97, 7.907, 0.104], [9.745, 4.848, 10.216], [8.801, 4.132, 7.706], [7.335, 0.823, 1.849], [5.959, 0.501, 6.194], [4.813, 0.103, 1.653], [7.608, 5.987, 6.132], [6.089, 5.814, 1.445], [3.22, 1.374, 5.811], [1.139, 2.895, 6.325], [5.271, 2.242, 4.403], [1.918, 0.644, 7.903], [7.523, 3.933, 0.074], [9.351, 4.238, 5.058]], "Si": [[1.748, 1.371, 6.484], [10.634, 0.71, 5.279], [3.73, 2.497, 4.764], [6.163, 0.497, 0.798], [6.002, 3.305, 0.295], [6.479, 1.802, 5.397], [8.667, 5.898, 9.617], [5.721, 4.772, 2.646]], "Ta": [[9.19, 4.583, 0.862], [3.119, 0.696, 2.291], [8.507, 8.704, 7.939], [10.297, 8.865, 4.682], [8.84, 1.462, 2.886], [6.116, 6.079, 10.993], [5.436, 10.192, 6.633], [1.573, 0.621, 11.169], [8.48, 5.76, 4.282], [10.99, 10.126, 1.781], [7.409, 9.142, 11.406], [4.093, 6.999, 7.994], [1.934, 9.734, 4.86], [0.671, 6.791, 0.177], [6.162, 8.64, 3.297], [1.815, 4.869, 5.944], [6.913, 4.727, 7.239], [10.987, 9.38, 10.175], [3.061, 6.665, 3.091], [0.061, 3.806, 10.236], [2.707, 10.353, 8.444], [10.28, 3.621, 6.691]]}}, "run_times": ["melt and quench on the learned potential PET-MAD-S 1.6 (with VASP's single points, to correct its pressure), 6 runs (98 to 101 atoms): 5,608 to 10,074 s each on 4 vCPUs (AMD EPYC).", "r²SCAN+rVV10 relaxation in VASP, 6 runs (98 to 101 atoms): 657 to 2,163 s each on 16 vCPUs (AMD EPYC).", "r²SCAN response to a field in VASP, 4 runs (98 to 101 atoms): 2,990 to 4,111 s each on 16 vCPUs (AMD EPYC).", "r²SCAN+rVV10 force constants in VASP, 4 runs (98 to 101 atoms): 692 to 1,414 s each on 16 vCPUs (AMD EPYC).", "r²SCAN+rVV10 elastic constants in VASP, 6 runs (98 to 101 atoms): 1,096 to 1,799 s each on 16 vCPUs (AMD EPYC).", "HSE06 levels in VASP, 4 runs (98 to 101 atoms): 207 to 338 s each on 16 vCPUs (AMD EPYC, Intel Xeon).", "r²SCAN optical spectrum in VASP, 4 runs (98 to 101 atoms): 714 to 1,003 s each on 16 vCPUs (AMD EPYC).", "r²SCAN response to a field in VASP (again, by damped steps, as the Born charges had missed their sum rule), 2 runs (98 to 101 atoms): 3,726 to 3,909 s each on 16 vCPUs (AMD EPYC)."]}